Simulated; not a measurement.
{"fragment": "TaCp(CO)3", "formula": "TaC8H5O3", "abbreviations": {"Cp": "cyclopentadienyl, C5H5"}, "face": "ε-TaN(10-11)", "about": "Part of a network of reactions for the thermal atomic layer deposition of TaN on itself. The slab was cut from the crystal at rev-vdW-DF2's lattice (a = 5.210, c = 2.913 Å), and is 9.2 Å thick, with its lowest 58% of atoms held and N outermost. In rev-vdW-DF2 it had the lowest surface energy of 12 endings with the film's own formula, of 4 low-index faces that aren't polar, each in its smallest cell. In rev-vdW-DF2's tests of this slab with Cl, CO and an adatom, a finer k-mesh than the energies' moved an energy of adsorption by up to 0.02 eV (0.7%), a wider cell (where the site was the same) by 0.006 eV (0.3%), and more held layers by 0.03 eV (1.1%), where the percentages are of those energies' mean size. Vibrations are taken on a rigid slab, so by the reduced mass the stretch of a bond to one of its N, other than H's, can be a quarter or more too low. The film is taken to be this form of the crystal, though it may grow in another, or be amorphous.", "method": "Plane-wave PAW DFT. rev-vdW-DF2 made the structures and vibrations, from starts that learned potentials proposed, and r²SCAN+rVV10, optB88-vdW and RPBE are single points on those structures. optB88-vdW is close kin to rev-vdW-DF2, so their agreement shows little, and RPBE has no dispersion, so it binds large fragments too weakly. A star marks what is adsorbed. Each fragment is alone in its cell on a clean face, where a film that grows is crowded and rough. Energies are electronic, with no zero-point energy unless they say so. The slab is Ta84N84, with its lowest 98 atoms held, in a cell of 1.96 nm² by 27.5 Å, with a dipole correction. Its k-mesh is 2×2 shifted for structures and 2×2 shifted for energies, which are extrapolated from a Gaussian smearing of 0.2 eV. Each energy had a search for lower electronic states. rev-vdW-DF2's also tested for a magnet, and the other methods have spin only where it found one. Free molecules and solids were relaxed in rev-vdW-DF2 too, in cells and meshes of their own, and each method has one cutoff for them and the slab. Atoms count as bonded within 1.22 times the sum of their covalent radii plus 0.1 Å, and hollows of different stacking aren't told apart. Wavenumbers are with the slab held still, so by the reduced mass the stretch of a bond to one of its atoms is too low, by up to about half where that atom is much the lighter.", "search": "The learned potential PET-MAD relaxed 112 starts, which were made by docking it at random sites. It then tried 96 changes to the lowest. Another learned potential relaxed 144 more starts. DFT relaxed 4 of the proposed structures.", "known_errors": ["Against 9 binding energies of H, O and small molecules on Ru, Rh and Ir, derived from measurements, the mean absolute error was 0.33 eV (29% of the mean size) in rev-vdW-DF2, 0.49 (43%) in r²SCAN+rVV10, 0.33 (29%) in optB88-vdW and 0.29 (25%) in RPBE. In rev-vdW-DF2, all of them were too strong. RPBE's error is mostly that of NH₃ and two alkanes, which it binds too weakly or not at all. In rev-vdW-DF2, 7 differences between them of over 0.2 eV (0.61 on average) were 25% off, and 100% had the right sign. So rev-vdW-DF2 missed our pass mark (0.2 eV and 25%, with differences under 50% off and 85% right in sign). Trends between faces are barely tested. No measured case had a halogen, a precursor or a large ligand, or was on Mo or a compound.", "In all 26 whole reactions that were checked against tabulated enthalpies (of metal halides, carbonyls and RuO₄), all four methods put the way from the gaseous precursor to the film too far uphill, by a mean 1.6 to 1.9 eV a molecule (47% to 57% of the mean size). Their spread doesn't show this error, and how it's shared among the steps is unknown.", "A random 75 early fragments were searched again, about three times as hard and from another seed. In rev-vdW-DF2 that found a state over 0.1 eV lower (3% of a mean formation energy) in 6 of them, by at most 0.8 eV. The larger ones among them had had about 50 to 65 starts on PET-MAD, where later ones have 112."], "first_starts_that_became_something_else_on_PET-MAD": {"Ta(OCCO)Cp(CO)*": 7, "TaCp(CO)2* + CO*": 6, "TaH(cyclo[CCHCHCHCH])(CO)3*": 2, "TaOCpC(CO)2*": 2, "others": 6}, "formation_energy_eV": {"reaction": "Ta(solid) + 8 CH4(g) + 3 H2O(g) → TaCp(CO)3* + 16.5 H2(g)", "rev-vdW-DF2": 6.05, "r²SCAN+rVV10": 6.94, "optB88-vdW": 5.72, "RPBE": 9.63, "range": "3.91 eV, 55% of their mean size (1.22 eV without RPBE)", "signs": "agree"}, "in_rev-vdW-DF2": {"bonded": "Ta to 1 N and 3 Ta; C to 3 Ta (×2); O to 2 Ta (×2); C to 2 Ta; O to 1 Ta", "bonds_to_the_slab_Å": {"Ta1–N(s)": [2.19], "Ta1–Ta(s)": [2.82, 2.97, 3.3], "C12–Ta(s)": [2.23, 2.4, 2.43], "O13–Ta(s)": [2.19, 2.28], "C14–Ta(s)": [2.18, 2.25], "O15–Ta(s)": [2.08, 2.29], "C16–Ta(s)": [2.2, 2.27, 2.75], "O17–Ta(s)": [2.03]}, "own_bonds_Å": {"Ta1–C2": 2.38, "Ta1–C4": 2.39, "C2–C4": 1.43, "Ta1–C6": 2.4, "C4–C6": 1.42, "Ta1–C8": 2.4, "C6–C8": 1.43, "Ta1–C10": 2.4, "C2–C10": 1.42, "C8–C10": 1.43, "Ta1–C12": 2.24, "C12–O13": 1.43, "Ta1–C14": 2.32, "C14–O15": 1.43, "Ta1–C16": 2.17, "C16–O17": 1.37}, "bader_charge_e": -3.09, "bader_charges_e": {"Ta1": 1.91, "C2": -0.15, "C4": -0.14, "C6": -0.13, "C8": -0.15, "C10": -0.14, "C12": -0.52, "O13": -1.11, "C14": -0.47, "O15": -1.08, "C16": -0.42, "O17": -1.09}, "work_function_eV": {"clean": 4.27, "with_it": 4.24}, "d_band_centre_of_the_bonded_atoms_when_clean_eV": 0.94, "largest_move_of_a_slab_atom_Å": 0.18, "wavenumbers_cm-1": "51 63 76 113 138 151 202 245 270 293 309 314 319 333 340 378 423 427 459 503 509 560 570 601 604 625 805 818 827 831 832 834 851 895 917 998 1002 1035 1054 1056 1113 1246 1351 1357 1416 1422 3137 3141 3151 3155 3163", "poses_and_their_eV_above_it_on_the_structures_mesh": [["Ta to 1 N and 3 Ta; C to 3 Ta (×2); O to 2 Ta (×2); C to 2 Ta; O to 1 Ta", 0.0], ["Ta to 2 N and 4 Ta; C to 1 Ta (×2); C to 2 Ta (×2); O to 1 Ta; O to 2 Ta", 0.23], ["Ta to 2 Ta; C to 3 Ta; O to 2 Ta (×2); C to 1 Ta (×2); O to 1 Ta", 0.32]], "structure_Å": "Ta1 0.00 0.00 1.28; C2 -0.76 -0.80 3.39; H3 -1.28 -1.76 3.41; C4 -1.38 0.47 3.17; H5 -2.44 0.63 3.00; C6 -0.36 1.45 3.16; H7 -0.49 2.52 3.00; C8 0.89 0.80 3.36; H9 1.87 1.27 3.36; C10 0.64 -0.60 3.52; H11 1.39 -1.37 3.66; C12 0.00 2.06 0.38; O13 -0.17 3.45 0.66; C14 2.12 -0.78 0.77; O15 3.33 -0.02 0.68; C16 -1.81 -1.04 0.67; O17 -2.95 -1.43 1.31; Ta(s) -1.02 -1.93 -1.19; Ta(s) -1.63 1.22 -0.89; N(s) -0.01 -0.10 -0.91; Ta(s) 1.95 0.97 -0.51; Ta(s) 1.01 3.61 -1.19; Ta(s) -1.74 4.61 -0.52; Ta(s) 2.15 -2.42 -0.78; Ta(s) 4.64 -0.10 -1.19; Ta(s) -3.77 -0.88 -0.46"}, "doubts": ["Some of these results are doubtful; see the notes after them."], "notes_on_the_results": {"doubts": ["In DFT 1 of its 4 starts didn't stay whole, and the lowest of those became TaCp(CO)2* + CO*, so this minimum may be a high and short-lived one, whose energy is no guide to how strongly the face binds it."]}, "run_times": ["a search for a fragment's poses with the learned potential PET-MAD (185 atoms): 3,249 s on 16 vCPUs (Intel Xeon).", "relaxations with a learned potential, and not DFT (185 atoms): 38 s on one shared H100.", "rev-vdW-DF2 relaxation of a slab, 5 runs (168 to 185 atoms): 202 to 5,355 s each on 16 vCPUs (AMD EPYC, Intel Xeon).", "a run of the DFT code that needed more memory, 2 runs (168 to 185 atoms): 312 to 683 s each on 16 vCPUs (AMD EPYC, Intel Xeon).", "rev-vdW-DF2 single point on a slab, with a search for lower electronic states, 2 runs (168 to 185 atoms): 890 to 1,026 s each on 32 vCPUs (AMD EPYC, Intel Xeon).", "r²SCAN+rVV10 single point on a slab, with a search for lower electronic states, 2 runs (168 to 185 atoms): 1,000 to 1,747 s each on 16 vCPUs (Intel Xeon).", "optB88-vdW single point on a slab, with a search for lower electronic states, 2 runs (168 to 185 atoms): 220 to 496 s each on 16 vCPUs (AMD EPYC, Intel Xeon).", "RPBE single point on a slab, with a search for lower electronic states, 2 runs (168 to 185 atoms): 237 to 431 s each on 16 vCPUs (AMD EPYC, Intel Xeon).", "rev-vdW-DF2 single point on a slab, with a search for lower electronic states (168 atoms): 192 s on 16 vCPUs (AMD EPYC).", "rev-vdW-DF2 force constants of an adsorbate by finite differences in the DFT code, 3 runs (185 atoms): 3,582 to 6,757 s each on 16 vCPUs (AMD EPYC, Intel Xeon)."]}